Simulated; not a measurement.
{"series": "H, at the vacancy that O101 leaves in a stack of amorphous Al₂O₃ on amorphous InGa₃Zn₂O₈, and in stacks made from the same glass, by the channel's share of In among In and Ga", "what_changes": "the channel's share of In among In and Ga, and with it the glass's own bonds and built-in field, as it rearranged when its cations were replaced. So a change between members is partly an accident of this small cell, and needn't have the sign of the mean over a film", "about": "These values are gathered from the members' own records, and the series may have further members that aren't given here. A pair of members is compared in the methods that have both. The methods disagree on it if two put it in opposite orders, each by more than any stated margin, and it's otherwise too close to tell if one is within that margin. Signs are counted likewise. A percentage is null where the mean size is within the margin. Agreement between methods doesn't show that they're right.", "quantities": [{"quantity": "the binding energy against the free atoms or radicals, in eV, with the Fermi level at mid-gap in the material that each member names"}, {"quantity": "the energy that passivation takes up, in eV, with atoms exchanged with their elements and the Fermi level at mid-gap in the material that each member names"}, {"quantity": "the level +3/+1 with the passivant, in eV over the valence edge of the material that each member names", "methods_and_checks": [{"for": ["25%: a vacancy of O, with amorphous InGa₃Zn₂O₈", "75%: a vacancy of O, with amorphous In₃GaZn₂O₈"], "about": "Plane-wave PAW DFT, with waves that fade out about a cutoff of 510 eV and end at 561, the one k-point (¼, ¼, ¼) and 0.01 eV of Gaussian smearing. The meta-GGA r²SCAN and the screened hybrid HSE06 each relaxed all the atoms, at a fixed lattice. The learned potential PET-MAD proposed the forms. Each defect is in its lowest held charge, and a group such as OH is whole unless a note says otherwise. A layer's band edges are calculated apart, in the same functional on a k-mesh, and lined up by the potential at its inner atoms. They are the bulk material's, and lack a thin layer's confinement, though a monolayer's are those of the lone sheet. A crystal's have r²SCAN's shift from spin–orbit coupling, which nothing else has, and a glass's lie in the tails of its bands. Against 10 measured activation energies of H₂'s reaction with dangling bonds and of the H's loss, with zero-point terms, HSE06 was 0.35 eV off on average (16% of their size). That missed our marks, but beat predicting no change between like cases. The others' mean misses were: HISS 0.36 eV (17%), r²SCAN 0.39 eV (18%). At the Si and Ge of a channel, its barriers counted from H₂ in the gas were on average 0.33 eV too low (21%), and its energies to free an H atom 0.48 eV too high (18%). Some of the measured barriers count from H₂ dissolved in the oxide, which could move that first error by 0.1 eV (6%) either way. Those are all in Si, SiGe, SiC or SiO₂, and no other material's, passivant's or step's energy was checked. r²SCAN's anharmonic X–H stretches were on average 2.6% from 12 measured ones, some of them on free surfaces. That failed our check, as it did no better between like cases than predicting no change. Against 10 measured levels of dangling bonds at Si and SiC under SiO₂, HSE06 was 0.58 eV off on average (28% of the gap). That failed our check, as it did no better between like cases than predicting no change. On Si its +1/0 levels were on average 0.31 eV too low (28%), and its 0/−1 levels 0.13 eV too high (12%). On SiC those of a C adatom over a second-layer C, which may not be the measured centre, were 2.01 eV too high (62%). Against 46 measured levels of main-group defects in bulk crystals, placed in the middle of such stacks' channels, HSE06 gave a value for 43, and was 0.13 eV off on average (7% of the gap). That missed our marks, but beat predicting no change between like cases. Against 24 measured levels of transition metals placed likewise, HSE06 was 0.18 eV off on average (13% of the gap). That passed our check. Against 9 measured levels in insulators, which are less surely assigned, HSE06 gave a value for 7, and was 0.54 eV off on average (8% of the insulator's calculated gap), mostly too low. That missed our marks, but beat predicting no change between like cases. Against 36 measured valence offsets at insulators, HSE06 was 0.73 eV off on average (36% of their size), mostly too low. That missed our marks, but beat predicting no change between like cases. HSE06's isotropic hyperfine couplings were a median of 22% from 9 measured ones. That missed our marks, but beat predicting no change between like cases."}, {"for": ["50%: a vacancy of O, with amorphous InGaZnO₄"], "about": "Plane-wave PAW DFT, with waves that fade out about a cutoff of 510 eV and end at 561, the one k-point (¼, ¼, ¼) and 0.01 eV of Gaussian smearing. The meta-GGA r²SCAN and the screened hybrid HSE06 each relaxed all the atoms, at a fixed lattice. The learned potential PET-MAD proposed the forms. Each defect is in its lowest held charge, and a group such as OH is whole unless a note says otherwise. A layer's band edges are calculated apart, in the same functional on a k-mesh, and lined up by the potential at its inner atoms. They are the bulk material's, and lack a thin layer's confinement, though a monolayer's are those of the lone sheet. A crystal's have r²SCAN's shift from spin–orbit coupling, which nothing else has, and a glass's lie in the tails of its bands. Against 10 measured activation energies of H₂'s reaction with dangling bonds and of the H's loss, with zero-point terms, HSE06 was 0.35 eV off on average (16% of their size). That missed our marks, but beat predicting no change between like cases. The others' mean misses were: HISS 0.36 eV (17%), r²SCAN 0.39 eV (18%). At the Si and Ge of a channel, its barriers counted from H₂ in the gas were on average 0.33 eV too low (21%), and its energies to free an H atom 0.48 eV too high (18%). Some of the measured barriers count from H₂ dissolved in the oxide, which could move that first error by 0.1 eV (6%) either way. Those are all in Si, SiGe, SiC or SiO₂, and no other material's, passivant's or step's energy was checked. r²SCAN's anharmonic X–H stretches were on average 2.6% from 12 measured ones, some of them on free surfaces. That failed our check, as it did no better between like cases than predicting no change. Against 10 measured levels of dangling bonds at Si and SiC under SiO₂, HSE06 was 0.58 eV off on average (28% of the gap). That failed our check, as it did no better between like cases than predicting no change. On Si its +1/0 levels were on average 0.31 eV too low (28%), and its 0/−1 levels 0.13 eV too high (12%). On SiC those of a C adatom over a second-layer C, which may not be the measured centre, were 2.01 eV too high (62%). Against 46 measured levels of main-group defects in bulk crystals, placed in the middle of such stacks' channels, HSE06 gave a value for 43, and was 0.13 eV off on average (7% of the gap). That missed our marks, but beat predicting no change between like cases. Against 24 measured levels of transition metals placed likewise, HSE06 was 0.18 eV off on average (13% of the gap). That passed our check. Against 9 measured levels in insulators, which are less surely assigned, HSE06 gave a value for 7, and was 0.54 eV off on average (8% of the insulator's calculated gap), mostly too low. That missed our marks, but beat predicting no change between like cases. Against 36 measured valence offsets at insulators, HSE06 was 0.73 eV off on average (36% of their size), mostly too low. That missed our marks, but beat predicting no change between like cases. HSE06's isotropic hyperfine couplings were a median of 22% from 9 measured ones. That missed our marks, but beat predicting no change between like cases. For amorphous Al₂O₃ on amorphous InGaZnO₄, the HSE06 barrier for holes from amorphous InGaZnO₄ into amorphous Al₂O₃, as a mean over its interfaces, is 1.21 eV (127%) under one laboratory's measurement, and has the opposite sign, so which side's band edge is the higher is probably wrong here."}], "members": [{"member": "25%: a vacancy of O, with amorphous InGa₃Zn₂O₈", "note": "In HSE06's charge +3 the passivant has left the vacancy's neighbours, and bonds only to O199. That charge's energies and levels are those of the open vacancy with the passivant beside it. In HSE06's charge +1 the passivated vacancy has moved or spread, by the test that the bare one has. Such a charge's energies and levels include that rearrangement. Bare: In r²SCAN charge +2 lies 0.56 eV lower, by its relaxation alone, once the defect has moved to a site nearby, which isn't counted here. Bare: In HSE06 these atoms have left their sites in the clean stack, by up to 1.6 Å: in charge +2, Ga11 and Al164; in charge +1, Al164. The energies and levels of such a charge include that rearrangement. With the passivant: In HSE06 these atoms have left their sites in the clean stack, by up to 1.7 Å: in charge +3, Ga11 and Al164. The energies and levels of such a charge include that rearrangement.", "HSE06": 2.84, "HISS": 3.41, "TASK": 1.73, "r²SCAN": 1.84}, {"member": "50%: a vacancy of O, with amorphous InGaZnO₄", "note": "In HSE06's charge +3 the passivant has left the vacancy's neighbours, and bonds only to O70. The vacancy has itself moved or spread, so that charge's energies and levels include a rearrangement. In HSE06's charge +2 the passivant has left the vacancy's neighbours, and bonds only to O193. That charge's energies and levels are those of the open vacancy with the passivant beside it. In HSE06's charge +1 the passivant has left the vacancy's neighbours, and bonds only to O193. That charge's energies and levels are those of the open vacancy with the passivant beside it. This site's other passivants may count from the higher form, so their energies needn't compare with these. Bare: In HSE06's charge +2 the form given has rebonded, so that the defect left the site at which it was made, or spread into the glass. A level to a charge that stayed includes that rearrangement, which needn't be undone when the carrier returns. Bare: In HSE06 these atoms have left their sites in the clean stack, by up to 1.7 Å: in charge +1 and 0, Al178. The energies and levels of such a charge include that rearrangement. Bare: In HSE06's charge +1 and 0 the stack has rebonded well beyond the defect, and an atom over 5 Å away has moved by over 1 Å. Its energy and levels include that rearrangement. With the passivant: In HSE06 these atoms have left their sites in the clean stack, by up to 1.9 Å: in charge +3, Zn59, O113, Al178 and O216; in charge +2 and +1, O113, Al178 and O246. The energies and levels of such a charge include that rearrangement. With the passivant: In HSE06's charge +3, +2 and +1 the stack has rebonded well beyond the defect, and an atom over 5 Å away has moved by over 1 Å. Its energy and levels include that rearrangement.", "HSE06": 2.93, "HISS": 3.58, "TASK": 2.01}, {"member": "75%: a vacancy of O, with amorphous In₃GaZn₂O₈", "note": "In HSE06's charge +3 the passivant has left the vacancy's neighbours, and bonds only to O216. The vacancy has itself moved or spread, so that charge's energies and levels include a rearrangement. In HSE06's charge +1 the passivated vacancy has moved or spread, by the test that the bare one has. Such a charge's energies and levels include that rearrangement. This site's other passivants may count from the higher form, so their energies needn't compare with these. Bare: In HSE06's charge +2 the form given has rebonded, so that the defect left the site at which it was made, or spread into the glass. A level to a charge that stayed includes that rearrangement, which needn't be undone when the carrier returns. Bare: In r²SCAN charge +2 lies 0.64 eV lower, by its relaxation alone, once the defect has moved in another way, which isn't counted here. With the passivant: In HSE06 these atoms have left their sites in the clean stack, by up to 2.3 Å: in charge +3 and +1, O216. The energies and levels of such a charge include that rearrangement.", "HSE06": 2.98, "HISS": 3.53, "TASK": 1.98, "r²SCAN": 2.0}]}]}